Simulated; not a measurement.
{"formula": "LiRuTeO6", "space_group": "P4_2nm", "property": "magnetic ground state among collinear orders", "method": {"name": "r²SCAN", "program": "dft", "known_error": "On insulators without a U in our tests, it told rightly whether a magnet has a net moment or is an antiferromagnet in 124 of 135, missed measured ordered moments by 0.4 μB on average, and gave an order to 9 of 22 that really have none. Its competing phases and elements may have used any of our builds. Put on one zero, their energies agreed within 0.13 meV per atom in nine of ten, but about one magnetic run in fifty ended in another state."}, "notes": ["The moments are spins alone, and a site's is that within a sphere whose radius is about 0.4 of its atom's shortest bond. That holds only a third to three quarters of a 4d or 5d ion's spin.", "A label such as O1 counts that element's sites, in the structure's order.", "The values with spin–orbit coupling rest on a further run, with no atom moved and the spins started along c. All the others leave it out.", "The magnetic orders were compared without spin–orbit coupling, which is strong on Ru, and can change which is lowest."], "caution": "Some of these results are doubtful; see the notes after them.", "structure": {"cell": {"a": 4.628, "c": 8.897}, "sites": [["Li", "2a", 0, 0, 0], ["Ru", "2a", 0, 0, 0.3275], ["Te", "2a", 0, 0, 0.6689], ["O", "4c", 0.1871, 0.1871, 0.4991], ["O", "4c", 0.2036, 0.2036, 0.1717], ["O", "4c", 0.1995, 0.1995, 0.8259]], "relaxed_in": "r²SCAN", "starting_structure": "a calculated one from the Alexandria database"}, "values": {"magnetic_order": "antiferromagnetic", "kind_of_order_is_decided_in_this_method": true, "net_moment_μB_per_formula_unit": 0.0, "site_moments_μB": {"Ru": [1.49, -1.49], "O1": [0.1, -0.1], "O2": [0.16, -0.16], "O3": [0.06, -0.06]}, "with_spin_orbit": {"sizes_of_spin_moments_μB": {"Ru": 1.48, "O": 0.11}}, "without_it_on_the_same_k_points": {"sizes_of_spin_moments_μB": {"Ru": 1.49, "O": 0.11}}, "list_of_orders": [{"order": "the ground state's order (spins opposed in all of the Ru–Ru pairs at 4.63 Å and half at 5.53 Å)", "energy_meV_per_magnetic_atom": -21}, {"order": "spins opposed in half of the Ru–Ru pairs at 4.63 Å and half at 5.53 Å", "energy_meV_per_magnetic_atom": -14.4}, {"order": "spins opposed in none of the Ru–Ru pairs at 4.63 Å and half at 5.53 Å", "energy_meV_per_magnetic_atom": -1.3}, {"order": "spins opposed in none of the Ru–Ru pairs at 4.63 Å and all at 5.53 Å", "energy_meV_per_magnetic_atom": -1.2}, {"order": "parallel spins", "energy_meV_per_magnetic_atom": 0}]}, "ground_state": {"method": "r²SCAN", "program": "dft", "energy_above_hull_meV_per_atom": 2}, "notes_on_the_results": {"notes": ["By their coarse meshes of k-points, the list's energies can be several meV off.", "Spins are opposed in all of the Ru–Ru pairs at 4.63 Å and in half at 5.52 Å. The spins form (111) layers 1.5 Å apart, two up and two down.", "This is the lowest state found from eight collinear starts. The list's distances and energies, per Ru, are from rougher runs with fewer k-points, on the structure relaxed from parallel spins. With the two compared states relaxed and with the full k-points, this state lies 21 meV per Ru below parallel spins. The list leaves out the state without moments, which lies at +661.", "Without a U, the gap in r²SCAN of a compound with moments on an open d shell can be several times too narrow."]}}